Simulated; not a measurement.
{"formula": "Mg3Ni3MnO8", "space_group": "R-3m", "property": "relaxed structure and formation energy", "method": {"name": "r²SCAN+U (U = 2.4 eV on Ni and 1.7 eV on Mn)", "program": "dft", "known_error": "On oxides and halides with a U in our tests, it missed measured formation enthalpies by 0.03 eV per atom and volumes by 1% on average. Its competing phases and elements may have used any of our builds. Put on one zero, their energies agreed within 0.13 meV per atom in nine of ten, but about one magnetic run in fifty ended in another state."}, "notes": ["A learned potential took the relaxation's first steps, and DFT finished it. No distortion of lower symmetry was looked for, except any that an order of spins or orbitals brings, so the crystal may be unstable against one.", "The hull is built from a list of measured and predicted phases of these elements, in the same method. Most of those were relaxed by a learned potential and then loosely by DFT, which in a few left the potential's cell as it was.", "The energies of the metals with a U, and of O₂, F₂ and Cl₂, each have a shift that is fitted to measured formation enthalpies.", "A label such as O1 counts that element's sites, in the structure's order.", "The formation energy is relative to hcp Mg, Ni's fitted energy, Mn's fitted energy and O₂'s fitted energy.", "Its gap is called direct or indirect in the zone of the magnetic cell, which is twice as large as the crystal's primitive cell and folds its bands.", "In our tests on oxides, the gap in r²SCAN with a U missed measured ones by 0.5 eV on average, and was about as often too wide as too narrow.", "r²SCAN+U can choose the wrong magnetic order, or give one to a crystal that really has none."], "structure": {"cell": {"a": 5.91, "c": 14.446}, "sites": [["Mg", "9d", 0.5, 0, 0.5], ["Ni", "9e", 0.5, 0, 0], ["Mn", "3a", 0, 0, 0], ["O", "6c", 0, 0, 0.249], ["O", "18h", 0.1519, 0.8481, 0.0766]], "relaxed_in": "r²SCAN+U (U = 2.4 eV on Ni and 1.7 eV on Mn)", "before_relaxation": {"source": "a calculated one from the Alexandria database", "space_group": "R-3m", "cell": {"a": 5.966, "c": 14.629}, "sites": [["Mg", "9d", 0.5, 0, 0.5], ["Ni", "9e", 0.5, 0, 0], ["Mn", "3a", 0, 0, 0], ["O", "6c", 0, 0, 0.2489], ["O", "18h", 0.1526, 0.8474, 0.0768]]}}, "values": {"formation_energy_eV_per_atom": -2.111, "energy_above_hull_meV_per_atom": 8, "band_gap_eV": 2.68, "gap_is_direct": false, "least_direct_gap_eV": 2.84, "density_g_per_cm3": 4.92, "volume_Å3_per_atom": 9.71, "magnetic_order": "antiferromagnetic", "kind_of_order_is_decided_in_this_method": true, "net_moment_μB_per_formula_unit": 0.0, "dimensions_of_bonding": 3, "is_polar": false, "nearest_neighbours_Å": {"Mn–O": 1.91, "Mg–O": 2.08, "Ni–O": 2.1}, "neighbours": {"Mg": "6 O (2 at 2.08 and 4 at 2.09 Å) [MgO₆ octahedron, angles 80 to 100°]", "Ni": "6 O at 2.10 Å [NiO₆ octahedron, angles 80 to 100°]", "Mn": "6 O at 1.91 Å [MnO₆ octahedron]", "O1": "3 Mg at 2.08 Å and 3 Ni at 2.10 Å", "O2": "1 Mn at 1.91 Å, 2 Mg at 2.09 Å and 2 Ni at 2.10 Å"}, "shortest_distances_of_other_pairs_Å": {"Mg–Ni": 2.95, "Mg–Mn": 2.95, "Mg–Mg": 2.95, "Ni–Ni": 2.95, "Ni–Mn": 2.95}, "lowest_mixture_of_other_formulas": [{"formula": "MgNi3O4", "space_group": "Pm-3m", "share_of_atoms": 0.533, "formation_energy_eV_per_atom": -1.7, "structure_is_from": "our own calculations"}, {"formula": "Mg2MnO4", "space_group": "P4_122", "share_of_atoms": 0.467, "formation_energy_eV_per_atom": -2.598, "structure_is_by_analogy": true}], "energy_above_that_mixture_meV_per_atom": 8}, "notes_on_the_results": {"notes": ["Through its 6 O, Mg shares edges with 4 Mg, 4 Ni and 2 Mn, and corners with 6 Ni. Through its 6 O, Ni shares edges with 4 Mg, 4 Ni and 2 Mn, and corners with 6 Mg. Through its 6 O, Mn shares edges with 6 Mg and 6 Ni.", "Occupations of the d shells' natural orbitals, out of 1 for each spin, with U = 1.7 eV on Mn and 2.4 eV on Ni: Ni, majority 1.00 × 5 and minority 1.00 × 2, 0.99, 0.15, 0.14; Mn, majority 1.00 × 3, 0.50 × 2 and minority 0.33 × 2, 0.12 × 3."]}, "run_times": {"relaxation_and_ground_state": ["The learned potential PET-OMat, first guess at the structure, which DFT may not use (15 atoms): 11 s on 4 vCPUs (AMD EPYC).", "r²SCAN+U single point, 9 runs (spin-polarised): from 9 s (15 atoms, 50 k-points, light settings) to 16 s (30 atoms, 25 k-points, light settings) on 4 vCPUs (AMD EPYC), summing to 99 s.", "r²SCAN+U single point, 6 runs (spin-polarised): from 7 s (15 atoms, 400 k-points) to 14 s (30 atoms, 200 k-points) on 16 vCPUs (AMD EPYC), summing to 62 s.", "r²SCAN+U relaxation, 3 runs (spin-polarised): from 10 s (15 atoms, 4×4×4 k-mesh, 4 steps) to 26 s (30 atoms, 200 k-points, 6 steps) on 16 vCPUs (AMD EPYC), summing to 51 s.", "r²SCAN+U single point (15 atoms, 50 k-points, light settings): 13 s on 4 vCPUs (AMD EPYC).", "r²SCAN+U single point with band energies, 2 runs (30 atoms, 200 k-points, spin-polarised): 20 s (bands at 20 k-points) and 24 s (bands at 39 k-points) on 16 vCPUs (AMD EPYC).", "Together these used 50 vCPU-minutes."]}}